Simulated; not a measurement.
{"formula": "Ta5N6", "space_group": "P6_3/mcm", "property": "thermal expansion", "method": {"name": "the quasi-harmonic approximation to first order (Grüneisen's relation), by finite displacements in r²SCAN", "program": "The DFT code for the forces and stresses, with our own scripts for the phonons and their sums", "known_error": "In our test of r²SCAN on 24 metals, mostly elements, the mean coefficient near 300 K was typically 10% from the measured one, and nine in ten were within 27%, while along an axis r²SCAN and PBEsol differed by up to 7 × 10⁻⁶/K in seven metals, and by 17 in a layered one."}, "notes": ["The phonons are frozen waves at one special wavevector, in a supercell of 44 atoms, with the crystal pulled and pushed by up to 0.8%.", "The modes and the stiffness are kept as at 0 K, so above 300 K a real crystal's coefficient usually rises further than these do.", "The full quasi-harmonic approximation, which lets the crystal soften as it swells and here, as a simplification, takes each frequency as a straight line in the strain, is no surer than the first order.", "In our test, a finer set of wavevectors typically moved the Grüneisen parameter of a group of modes by under 0.1, but by up to 0.4, and its mean frequency by up to 6%.", "The listed modes are at the volume of 0 K, and their Grüneisen parameters are for pressure from all sides. A single mode's is less sure than a group's, above all at a low frequency.", "In a metal the axes are much less sure than their mean.", "Left out are defects, melting and other changes of phase, and any anharmonicity beyond the modes' shift with strain.", "A mean coefficient is over the directions, and at one temperature unless a range is named. The bulk moduli are Reuss's bound. Those at 0 and 300 K are the static lattice's at those temperatures' volumes, so they have only the softening that comes from swelling. The modes are grouped by frequency, and their Grüneisen parameters are weighted by heat capacity. Those, the thermal pressures and any compliances are at the volume of 0 K with zero-point motion, and the mean coefficient is the thermal pressure over three times the modulus there.", "The values leave out spin–orbit coupling."], "structure": {"cell": {"a": 5.185, "c": 10.421}, "sites": [["Ta", "4d", "1/3", "2/3", 0], ["Ta", "6g", 0.3241, 0, 0.25], ["N", "12k", 0.3414, 0, 0.6214]], "relaxed_in": "r²SCAN", "starting_structure": "a measured one from the Crystallography Open Database"}, "values": {"mean_linear_expansion_at_300_K_1e-6_per_K": 5.6, "expansion_by_axis_at_300_K_1e-6_per_K": {"a": 5.7, "b": 5.7, "c": 5.5}, "thermal_pressure_by_axis_at_300_K_MPa_per_K": {"a": 5.2, "b": 5.2, "c": 5.0}, "compliances_at_0_K_per_TPa": {"S11 + S12": 1.59, "S13": -0.49, "S33": 2.09}, "mean_linear_expansion_by_temperature_1e-6_per_K": {"100 K": 2.8, "200 K": 4.5, "300 K": 5.6, "400 K": 6.3, "500 K": 6.6, "700 K": 7.0, "1000 K": 7.2, "1300 K": 7.4}, "mean_linear_expansion_from_300_to_1000_K_1e-6_per_K": 6.8, "fully_quasi_harmonic_expansion_at_300_K_1e-6_per_K": 5.8, "mean_gruneisen_parameter_at_300_K": 1.83, "mean_frequency_by_half_of_the_modes_cm-1": {"lower": 180, "upper": 572}, "gruneisen_parameter_by_half_of_the_modes": {"lower": 2.0, "upper": 1.6}, "part_of_mean_expansion_by_half_of_the_modes_1e-6_per_K": {"lower": 3.8, "upper": 1.8}, "thermal_pressure_at_300_K_MPa_per_K": 5.1, "zero_point_swelling_percent_of_volume": 0.55, "volume_at_300_K_Å3_per_atom": 11.12, "density_at_300_K_g_per_cm3": 13.42, "static_bulk_modulus_GPa": 309, "bulk_modulus_at_0_K_GPa": 303, "bulk_modulus_at_300_K_GPa": 300, "heat_capacity_at_constant_pressure_at_300_K_J_per_K_mol_atoms": 18.9, "specific_heat_at_300_K_J_per_g_K": 0.21, "electrons_part_of_heat_capacity_J_per_K_mol_atoms": 0.2, "calculated_wavevectors": [{"at": "M", "modes_as_cm-1_and_gruneisen_parameter": [[84, 2.7], [85, 4.0], [90, 4.7], [94, 2.2], [101, 3.3], [104, 2.8], [109, 3.8], [112, 1.5], [131, 2.3], [133, 1.9], [136, 1.8], [141, 1.8], [145, 2.1], [149, 1.3], [149, 1.9], [156, 1.4], [157, 1.6], [160, 1.5], [168, 1.4], [169, 1.8], [175, 1.3], [177, 1.25], [178, 1.63], [183, 1.51], [192, 1.73], [198, 1.57], [202, 1.46], [202, 1.86], [226, 1.71], [233, 1.78], [460, 0.84], [464, 1.03], [465, 0.95], [478, 1.17], [486, 1.07], [495, 0.85], [495, 0.77], [500, 1.01], [507, 0.9], [513, 0.91], [526, 2.2], [530, 0.96], [538, 2.32], [538, 2.34], [541, 1.96], [543, 1.01], [560, 1.81], [568, 1.82], [576, 1.91], [578, 1.91], [583, 2.09], [583, 1.94], [586, 2.08], [588, 2.01], [600, 1.68], [605, 1.79], [612, 1.75], [619, 1.81], [622, 1.79], [623, 1.67], [626, 1.65], [635, 1.67], [637, 1.75], [653, 1.79], [653, 1.7], [664, 1.67]]}]}, "measured": ["Measured: bulk modulus 287 GPa (powder, synchrotron XRD in a diamond anvil cell to 41 GPa).", "Measured: volume 10.92 Å³/atom (diffraction)."], "ground_state": {"method": "r²SCAN", "program": "dft", "energy_above_hull_meV_per_atom": 18, "magnetic_order": "none"}, "notes_on_the_results": {"notes": ["The wavevectors were chosen by the learned potentials PET-OMAD and PET-MAD, which give 5.5 and 4.4 × 10⁻⁶/K for the mean coefficient at 300 K, on structures that the potentials relaxed and DFT didn't. In our tests on smaller cells such a set typically missed a denser one's mean coefficient by 1%, and one time in ten by 4%, and an axis by three times as much.", "No mode at these wavevectors has a negative Grüneisen parameter.", "In DFT the crystal has no imaginary mode at the wavevectors that were calculated for these numbers, near the volume that zero-point motion gives it. The electrons are smeared by 0.25 eV, which can hide an instability that comes from states near the Fermi level. The crystal is stable throughout the zone in the learned potentials PET-OMAD, PET-MAD and PET-OMat, on structures that the potentials relaxed and DFT didn't.", "A separate calculation of its harmonic spectrum, by frozen waves, found no imaginary mode at its own wavevectors."]}, "run_times": {"this_property": ["The learned potential PET-OMAD, relaxation, and quasi-harmonic phonons in supercells (22-atom unit cell): 5.4 min on 4 vCPUs (AMD EPYC).", "The learned potential PET-MAD, relaxation, and quasi-harmonic phonons in supercells (22-atom unit cell): 8.0 min on 4 vCPUs (AMD EPYC).", "The learned potential PET-OMat, relaxation, and quasi-harmonic phonons in supercells (22-atom unit cell): 5.3 min on 4 vCPUs (AMD EPYC).", "r²SCAN single point, 12 runs (22 atoms, 196 k-points): 15 to 50 s each on 4 vCPUs, summing to 5.8 min.", "r²SCAN single point, 4 runs (22 atoms, 196 k-points): 20 to 23 s each on 4 vCPUs (AMD EPYC), summing to 87 s.", "r²SCAN single point, 44 runs (44 atoms, 60 k-points): 30 to 75 s each on 16 vCPUs (AMD EPYC), summing to 30 min.", "Together these used 9.7 vCPU-hours."]}}